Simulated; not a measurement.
{"series": "Capture at the levels of N_O in anatase TiO₂", "what_changes": "the charge", "about": "These values are gathered from the members' own records, and the series may have further members that aren't given here. A pair of members is compared in the methods that have both. The methods disagree on it if two put it in opposite orders, each by more than any stated margin, and it's otherwise too close to tell if one is within that margin. Signs are counted likewise. A percentage is null where the mean size is within the margin. Agreement between methods doesn't show that they're right.", "quantities": [{"quantity": "the level above the valence band, in eV", "methods_and_checks": ["DFT, in supercells of 120 to 224 sites, with the screened hybrid HSE06, r²SCAN with 1/ε∞ of exact exchange (DD-r²SCAN), the middle-range hybrid HISS and plain r²SCAN. Each has its own band edges and its own curves, along the line between the two charges' minima. A small v is a vacancy. HSE06's levels passed their lab check, missing 55 measured ones, mostly in Si, Ge and GaN, by 0.13 eV on average (10% of the gap), while HISS's and r²SCAN's failed it. HSE06's differences within a host missed by 0.14 eV, nearly their own mean size, its only three in oxides were about 0.4 eV too shallow, and no gate oxide or silicon nitride was checked."], "members": [{"member": "(+7/+6)", "note": "+6 is never the stable charge. Its own record has further notes. In N_O(+7), N has left its site. In N_O(+6), N has left its site. The search for starts, in HSE06 or r²SCAN, met a state well under its own lowest N_O(+7), at this charge or another, in which the host had rearranged further or another defect had formed. That state wasn't taken as a start.", "HSE06": 1.96, "DD-r²SCAN": 1.95, "HISS": 2.33}, {"member": "(+5/+4)", "note": "+4 is never the stable charge. Its own record has further notes. In N_O(+5), N has left its site. In N_O(+4), N has left its site.", "HSE06": 2.3, "DD-r²SCAN": 2.25, "HISS": 2.69}, {"member": "(0/-1)", "note": "0 is never the stable charge.", "HSE06": 1.71, "DD-r²SCAN": 1.92, "HISS": 2.38, "r²SCAN": 0.99}], "agreement": {"margin": 0.03, "all methods": {"on_each_member's_sign": {"agree": 3, "disagree": 0}, "on_each_pair's_order": {"agree": 2}}, "DD-r²SCAN against HSE06": {"on_each_member's_sign": {"agree": 3, "disagree": 0}, "on_each_pair's_order": {"agree": 2, "disagree": 0}, "mean_difference": 0.05, "mean_absolute_difference_as_percent_of_the_mean_size": 4.5, "mean_absolute_difference_in_changes_between_members_as_percent_of_their_mean_size": 44.1}, "HISS against HSE06": {"on_each_member's_sign": {"agree": 3, "disagree": 0}, "on_each_pair's_order": {"agree": 2}, "mean_difference": 0.477, "mean_absolute_difference_as_percent_of_the_mean_size": 24.0, "mean_absolute_difference_in_changes_between_members_as_percent_of_their_mean_size": 50.8}}}, {"quantity": "the mean of the two charges' relaxation energies, in eV", "methods_and_checks": ["DFT, in supercells of 120 to 224 sites, with the screened hybrid HSE06, r²SCAN with 1/ε∞ of exact exchange (DD-r²SCAN), the middle-range hybrid HISS and plain r²SCAN. Each has its own band edges and its own curves, along the line between the two charges' minima. A small v is a vacancy. These missed their lab check: 20 in HSE06, mostly in GaN, were too large by 0.17 eV on average (53% of their mean), as an offset and not a factor, though changes within a host were good to 28%."], "members": [{"member": "(+7/+6)", "note": "+6 is never the stable charge. Its own record has further notes. In N_O(+7), N has left its site. In N_O(+6), N has left its site. HSE06's rests on an extended curve.", "HSE06": 1.87, "DD-r²SCAN": 1.83, "HISS": 1.96}, {"member": "(+5/+4)", "note": "+4 is never the stable charge. Its own record has further notes. In N_O(+5), N has left its site. In N_O(+4), N has left its site. HSE06's rests on an extended curve.", "HSE06": 1.53, "DD-r²SCAN": 1.52, "HISS": 1.7}, {"member": "(0/-1)", "note": "0 is never the stable charge.", "HSE06": 1.15, "DD-r²SCAN": 1.16, "HISS": 1.31, "r²SCAN": 0.98}], "agreement": {"margin": 0.03, "all methods": {"on_each_member's_sign": {"agree": 3, "disagree": 0}, "on_each_pair's_order": {"agree": 3, "disagree": 0}}, "DD-r²SCAN against HSE06": {"on_each_member's_sign": {"agree": 3, "disagree": 0}, "on_each_pair's_order": {"agree": 3, "disagree": 0}, "mean_difference": -0.0133, "mean_absolute_difference_as_percent_of_the_mean_size": 1.3, "mean_absolute_difference_in_changes_between_members_as_percent_of_their_mean_size": 6.9}, "HISS against HSE06": {"on_each_member's_sign": {"agree": 3, "disagree": 0}, "on_each_pair's_order": {"agree": 3, "disagree": 0}, "mean_absolute_difference_as_percent_of_the_mean_size": 9.2, "mean_absolute_difference_in_changes_between_members_as_percent_of_their_mean_size": 11.1}}}, {"quantity": "the classical barrier to capturing an electron, in eV, where the level is in the gap and the curves give one under 2.5", "methods_and_checks": ["DFT, in supercells of 120 to 224 sites, with the screened hybrid HSE06, r²SCAN with 1/ε∞ of exact exchange (DD-r²SCAN), the middle-range hybrid HISS and plain r²SCAN. Each has its own band edges and its own curves, along the line between the two charges' minima. A small v is a vacancy. These missed their lab check: half of 16 in HSE06 were 0.12 to 2.3 eV where the measured activation energy is under 0.09, so a high one doesn't show that the real capture is slow."], "members": [{"member": "(+7/+6)", "note": "+6 is never the stable charge. Its own record has further notes. In N_O(+7), N has left its site. In N_O(+6), N has left its site. HSE06's and DD-r²SCAN's rest on an extended curve.", "HSE06": 0.0, "DD-r²SCAN": 0.05, "HISS": 0.07}, {"member": "(+5/+4)", "note": "+4 is never the stable charge. Its own record has further notes. In N_O(+5), N has left its site. In N_O(+4), N has left its site. HSE06's, DD-r²SCAN's and HISS's rest on an extended curve.", "HSE06": 0.0, "DD-r²SCAN": 0.01, "HISS": 0.0}, {"member": "(0/-1)", "note": "0 is never the stable charge.", "r²SCAN": 0.06}]}, {"quantity": "the classical barrier to capturing a hole, in eV, where the level is in the gap and the curves give one under 2.5", "methods_and_checks": ["DFT, in supercells of 120 to 224 sites, with the screened hybrid HSE06, r²SCAN with 1/ε∞ of exact exchange (DD-r²SCAN), the middle-range hybrid HISS and plain r²SCAN. Each has its own band edges and its own curves, along the line between the two charges' minima. A small v is a vacancy. These missed their lab check: half of 16 in HSE06 were 0.12 to 2.3 eV where the measured activation energy is under 0.09, so a high one doesn't show that the real capture is slow."], "members": [{"member": "(+7/+6)", "note": "+6 is never the stable charge. Its own record has further notes. In N_O(+7), N has left its site. In N_O(+6), N has left its site.", "HSE06": 0.0, "DD-r²SCAN": 0.0, "HISS": 0.01}, {"member": "(+5/+4)", "note": "+4 is never the stable charge. Its own record has further notes. In N_O(+5), N has left its site. In N_O(+4), N has left its site."}, {"member": "(0/-1)", "note": "0 is never the stable charge. HISS's and r²SCAN's rest on an extended curve.", "HSE06": 0.09, "r²SCAN": 0.0}]}]}